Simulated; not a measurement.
{"formula": "DyNi9In2", "space_group": "P4/mbm", "property": "magnetic ground state among collinear orders", "method": {"name": "r²SCAN", "program": "our DFT code", "known_error": "On metals of V to Ni other than oxides and halides in our tests, it told rightly whether a magnet has a net moment or is an antiferromagnet in 82 of 96, made strong magnets' net moments 14% too large on average, and gave moments to 13 of 22 that have no magnetic order. Its competing phases and elements may have used any of our builds. Put on one zero, their energies agreed within 0.13 meV per atom in nine of ten, but about one magnetic run in fifty ended in another state."}, "notes": ["The moments are spins alone, and a site's is that within a sphere whose radius is about 0.4 of its atom's shortest bond.", "A label such as Ni1 counts that element's sites, in the structure's order.", "Dy is calculated as trivalent, with its 4f electrons held in the core, so their moment and levels are left out. Its PAW file is pslibrary's, regenerated with an added f projector that was set by agreement with VASP.", "Plain r²SCAN's moments in the antiferromagnetic metals that we tested were about right where the measured ones are large, but 1 to 2 μB too high where those are about 2 μB or less. Plain r²SCAN also gives moments, small or large, to many metals that have no magnetic order."], "caution": "Some of these results are doubtful; see the notes after them.", "structure": {"cell": {"a": 8.137, "c": 4.838}, "sites": [["Dy", "2a", 0, 0, 0], ["Ni", "2c", 0, 0.5, 0.5], ["Ni", "8j", 0.0642, 0.206, 0.5], ["Ni", "8k", 0.1763, 0.6763, 0.2519], ["In", "4g", 0.3752, 0.8752, 0]], "relaxed_in": "r²SCAN", "starting_structure": "a calculated one from the Materials Project"}, "values": {"magnetic_order_without_4f_moments": "antiferromagnetic", "kind_of_order_is_decided_in_this_method": true, "net_moment_without_4f_moments_μB_per_formula_unit": 0.0, "site_moments_without_4f_moments_μB": {"Ni1": [0.53, -0.53], "Ni2": [0.63, -0.63], "Ni3": [0.46, -0.46]}, "list_of_orders": [{"order": "the ground state's order (spins opposed in none of the Ni3–Ni3 pairs at 2.39 Å, all at 2.42 Å, none of the Ni2–Ni2 pairs at 2.49 Å, none of the Ni1–Ni3 pairs at 3.92 Å and all of the Ni1–Ni1 pairs at 4.81 Å)", "energy_meV_per_magnetic_atom": -9.6}, {"order": "parallel spins", "energy_meV_per_magnetic_atom": 0}, {"order": "spins opposed in none of the Ni3–Ni3 pairs at 2.39 Å, all at 2.42 Å, half of the Ni2–Ni2 pairs at 2.49 Å, none of the Ni1–Ni3 pairs at 3.92 Å and all of the Ni1–Ni1 pairs at 4.81 Å (0.5 μB on only 7/9 of the Ni)", "energy_meV_per_magnetic_atom": 7.6}]}, "ground_state": {"method": "r²SCAN", "program": "our DFT code", "energy_above_hull_meV_per_atom": 8}, "notes_on_the_results": {"notes": ["By their coarse meshes of k-points, the list's energies can be several meV off.", "Spins are parallel out to 2.40 Å, and opposed in all of the Ni3–Ni3 pairs at 2.44 Å and in none of the Ni2–Ni3 pairs at 2.44 Å. The spins form (001) layers 1.2 to 2.4 Å apart, three up and three down.", "This is the lowest state found from 20 collinear starts. The list's distances and energies, per Ni, are from rougher runs with fewer k-points, on the structure relaxed from parallel spins. With the two compared states relaxed and with the full k-points, this state lies 8.8 meV per Ni below parallel spins. The list leaves out further states, from +16.4 up."]}}